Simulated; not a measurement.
{"formula": "ZrIrBi", "space_group": "F-43m", "property": "spin–orbit splittings at the band edges", "method": {"name": "r²SCAN with spin–orbit coupling", "program": "dft", "known_error": "In our tests on 11 semiconductors with no atom heavier than tellurium, r²SCAN's split-off energies were typically 5% under the measured ones (in Carrier and Wei, arXiv:cond-mat/0403409), while its gaps are usually too narrow, and its spin splittings have had only one test against measurement (Sakano et al., arXiv:1205.3005)."}, "notes": ["The bands, and so the gap, were made self-consistent with spin–orbit coupling, with no atom moved.", "The remaining notes are on the crystal's structure and ground state.", "The ground state's two gaps alone don't show whether spin–orbit coupling has inverted the bands.", "Without spin–orbit coupling, the gap in r²SCAN of a compound of Pb, Bi or Po can be far wider than the real one, as it is in PbTe and Bi₂Te₃.", "With spin–orbit coupling a gap in r²SCAN is usually too narrow, unless the bands are inverted, so it needn't be nearer the real one than the gap without."], "caution": "Some of these results are doubtful; see the notes after them.", "values": {"r²SCAN_gap_without_the_coupling_eV": 0.55, "r²SCAN_gap_with_the_coupling_eV": 0.42, "valence_top_at": "Γ", "conduction_bottom_at": "Γ", "valence_split_off_energy_eV": 0.71, "valence_spin_splitting_meV": 0, "conduction_spin_splitting_meV": 0, "conduction_spin_splitting_coefficient_α_eV_Å": "under 0.05"}, "structure": {"cell": {"a": 6.443}, "sites": [["Zr", "4a", 0, 0, 0], ["Ir", "4c", 0.25, 0.25, 0.25], ["Bi", "4b", 0.5, 0.5, 0.5]], "relaxed_in": "r²SCAN", "starting_structure": "a calculated one, made by putting other elements into a structure from the Materials Project or the Crystallography Open Database and relaxing it with the learned potential PET-OMat"}, "ground_state": {"method": "r²SCAN", "program": "dft", "energy_above_hull_meV_per_atom": 0, "magnetic_order": "none"}, "notes_on_the_results": {"notes": ["In so narrow a gap the coupling may have inverted the bands, which this calculation doesn't check.", "Without the coupling, the valence edge at Γ is a threefold level. With it, the edge there is fourfold, counting spins, and a twofold level lies 706 meV lower, which is the split-off energy.", "Without the coupling, the conduction edge isn't a threefold level that lies clear of the other bands, so it gets no split-off energy.", "Spins at the valence edge: the band's two branches lie within 1 meV of each other. At Γ the level is fourfold, or nearly, so no one linear coefficient describes it.", "Spins at the conduction edge: the band's two branches lie within 1 meV of each other. Near Γ they have no splitting that is linear in k, or one with a coefficient under 0.05 eV Å."]}, "run_times": {"this_property": ["r²SCAN+SOC single point with band energies (3 atoms, 6×6×6 k-mesh, with a search for the band edges over many further k-points): 12 s on 4 vCPUs (AMD EPYC)."]}}